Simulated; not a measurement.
{"formula": "AgSbSe2", "space_group": "C2/c", "property": "elastic stiffness", "method": {"name": "r²SCAN, from the stresses under strains of about 1% with the atoms relaxed, at 0 K", "program": "dft", "known_error": "In our tests of r²SCAN on semiconductors and insulators without moments, the bulk modulus was typically 6% from the measured one (167 crystals), and the shear modulus 4%, mostly too high (57). The strained cells have tetrahedra with Blöchl's correction."}, "notes": ["The constants are the independent ones, in Voigt's notation, with x along a and y in the plane of a and b.", "The first three moduli are a polycrystal's, as Hill's means of Reuss's and Voigt's bounds, and they give the sound speeds and the Debye temperature. The hydrostatic bulk modulus is a single crystal's, in the limit of zero pressure. The minimum conductivity is Cahill's estimate of what vibrations alone would carry in the same solid fully disordered, at high temperature, and isn't the crystal's.", "An elastically stable crystal can still have unstable vibrations.", "The values leave out spin–orbit coupling.", "The remaining notes are on the crystal's structure and ground state.", "r²SCAN puts Cu's and Ag's filled d levels too high, so such a compound's gap is typically 0.6 to 1.1 eV too narrow, and can close."], "structure": {"cell": {"a": 8.189, "b": 8.322, "c": 7.067, "beta": 124.55}, "sites": [["Ag", "4e", 0, 0.1171, 0.25], ["Sb", "4e", 0, 0.6097, 0.25], ["Se", "8f", 0.236, 0.3978, 0.2499]], "relaxed_in": "r²SCAN", "starting_structure": "a calculated one from the Alexandria database"}, "values": {"bulk_modulus_GPa": 36.6, "shear_modulus_GPa": 15.2, "young_modulus_GPa": 40.1, "poisson_ratio": 0.32, "elastically_stable": true, "elastic_constants_GPa": {"C11": 63.2, "C12": 26.2, "C13": 28.4, "C22": 49.7, "C23": 14.7, "C33": 87.0, "C44": 8.8, "C55": 16.0, "C66": 14.5, "C15": -0.7, "C25": 3.0, "C35": -8.2, "C46": 1.1}, "density_g_per_cm3": 6.49, "hydrostatic_bulk_modulus_GPa": 35.6, "bulk_modulus_bounds_GPa": [35.6, 37.6], "shear_modulus_bounds_GPa": [13.9, 16.6], "universal_anisotropy_index": 1.0, "bulk_over_shear_modulus": 2.4, "young_moduli_along_x_y_z_GPa": [44.2, 37.9, 69.8], "linear_compressibilities_along_x_y_z_per_TPa": [6.71, 14.5, 6.97], "longitudinal_sound_speed_km_per_s": 2.96, "transverse_sound_speed_km_per_s": 1.53, "mean_sound_speed_km_per_s": 1.72, "debye_temperature_K": 175, "minimum_lattice_thermal_conductivity_W_per_m_K": 0.39}, "measured": ["Measured on AgSbSe2 (Fm-3m): Debye temperature 175 K.", "Measured on AgSbSe2 (halite, Fm-3m): density 6.6 g/cm³."], "ground_state": {"method": "r²SCAN", "program": "dft", "energy_above_hull_meV_per_atom": 30, "magnetic_order": "none"}, "notes_on_the_results": {"notes": ["The remaining notes are on the crystal's structure and ground state.", "The crystal lies 30 meV per atom above another structure of this formula, one built by analogy in space group C2/c too but with its atoms arranged differently."]}, "run_times": {"this_property": ["r²SCAN relaxation in a fixed cell for the elastic constants, 8 runs (8 atoms, 1,440 k-points): from 43 s (5 steps) to 1.9 min (8 steps) on 16 vCPUs (Intel Xeon), summing to 10 min."]}}